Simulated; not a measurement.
{"step": "CH3CCH2* → CH2CCH2* + H*", "face": "θ-CuAl₂(001)", "about": "Part of a network of reactions for the thermal atomic layer deposition of CuAl2 on itself. The slab was cut from the crystal at rev-vdW-DF2's lattice (a = 6.044, c = 4.870 Å), and is 7.1 Å thick, with its lowest 55% of atoms held and Al outermost. In rev-vdW-DF2 it had the lowest surface energy of 29 endings of 9 low-index faces that aren't polar, each in its smallest cell, at chemical potentials midway between those of the film's equilibria with its two neighbouring solids. In rev-vdW-DF2's tests of this slab with Cl, CO and an adatom, a finer k-mesh than the energies' moved an energy of adsorption by up to 0.07 eV (5.8%), a wider cell (where the site was the same) by 0.02 eV (1.8%), and more held layers by 0.10 eV (8.0%), where the percentages are of those energies' mean size. The film is taken to be this form of the crystal, though it may grow in another, or be amorphous.", "method": "Plane-wave PAW DFT in our DFT code. rev-vdW-DF2 made the structures and vibrations, from starts that learned potentials proposed, and r²SCAN+rVV10, optB88-vdW and RPBE are single points on those structures. optB88-vdW is close kin to rev-vdW-DF2, so their agreement shows little, and RPBE has no dispersion, so it binds large fragments too weakly. A star marks what is adsorbed. Each fragment is alone in its cell on a clean face, where a film that grows is crowded and rough. Energies are electronic, with no zero-point energy unless they say so. The slab is Al64Cu24, with its lowest 48 atoms held, in a cell of 1.46 nm² by 25 Å, with a dipole correction. Its k-mesh is 3×3 for structures and 3×3 for energies, which are extrapolated from a Gaussian smearing of 0.2 eV. Each energy had a search for lower electronic states. rev-vdW-DF2's also tested for a magnet, and the other methods have spin only where it found one. Wavenumbers are with the slab held still, so by the reduced mass the stretch of a bond to one of its atoms is too low, by up to about half where that atom is much the lighter. Reactants and products are each at their lowest found, and apart, from runs that aren't among those timed here. Atoms count as bonded within 1.22 times the sum of their covalent radii plus 0.1 Å, and hollows of different stacking aren't told apart.", "search": "The learned potential PET-MAD began 18 scans and 40 guesses with the bonds half made, and refined the lowest, which it also tried at 24 other places. Another learned potential climbed from 32 copies of the lowest tops. DFT tried 3 of the lowest paths, and a lower one may exist. Moves between sites and conformers are taken to be faster than the step. One calculator jumped between all these structures, which is the likely cause of any warning on its trajectory's energy.", "known_errors": ["Against 15 barriers of small molecules on Ru, Rh, Ir and NiAl, derived from measurements (three are those of functionals that match molecular beams, one of them RPBE), the mean absolute error was 0.41 eV (46% of the mean size) in rev-vdW-DF2, 0.50 (55%) in r²SCAN+rVV10, 0.35 (39%) in optB88-vdW and 0.16 (18%) in RPBE. On average rev-vdW-DF2 put the 7 from the gas 0.56 eV (77%) too low, the 5 splittings on the surface 0.29 eV (31%) too low and the 3 recombinations 0.28 eV (22%) too high. In rev-vdW-DF2, 29 differences between them of over 0.2 eV (0.87 on average) were 58% off, and 86% had the right sign. So rev-vdW-DF2 missed our pass mark (0.2 eV and 25%, with differences under 50% off and 85% right in sign). RPBE met it. Trends between faces are barely tested. No measured case had a halogen, a precursor or a large ligand, or was on Mo or a silicide.", "A random 162 steps were searched again on PET-MAD alone, about three times as hard and from another seed. In rev-vdW-DF2 its top was over 0.1 eV lower (about 14% of a typical barrier) in 24, and that much higher in 11. Only 10 of the lower ones were converged saddles that lead to the products, and those were at most 0.5 eV lower.", "As a test of the program alone, VASP made r²SCAN+rVV10 single points on the same structures for 1099 steps of smaller fragments without spin. Its barriers differed from our DFT code's by a mean 0.004 eV (0.6% of their mean size), and by at most 0.03."], "outcome": "The top is a saddle that was converged on DFT's forces, with a negative curvature along its mode. DFT relaxations from its two sides gave the structures before and after it. Those could stop at 0.05 eV/Å, so either may be a shelf and no true minimum.", "top_above_the_reactants_eV": {"rev-vdW-DF2": 1.5, "r²SCAN+rVV10": 1.53, "optB88-vdW": 1.52, "RPBE": 1.57, "range": "0.07 eV, 5% of their mean size (0.03 eV without RPBE)"}, "reaction_energy_eV": {"rev-vdW-DF2": 0.5, "r²SCAN+rVV10": 0.46, "optB88-vdW": 0.45, "RPBE": 0.53, "range": "0.08 eV, 16% of their mean size (0.05 eV without RPBE)", "signs": "agree"}, "rates": {"about": "By transition-state theory, at kT/h over the highest in free energy of the top and the two sides, with no tunnelling, diffusion or count of equivalent paths. Where two fragments meet, a constant is per site, and is to be multiplied by both coverages. The adsorbate's atoms vibrate harmonically on a rigid slab, with imaginary modes and those under 50 cm⁻¹ raised to that, which understates the entropy of what is loosely bound.", "°C": [200, 300, 400], "forward": {"rev-vdW-DF2_zero_point_change_to_the_top_eV": -0.15, "rev-vdW-DF2_prefactor_over_the_top_at_300_°C_per_s": "5.8e+12", "log10_rate_constant_per_s": {"rev-vdW-DF2": [-1.7, 0.9, 2.7], "r²SCAN+rVV10": [-2.1, 0.6, 2.4], "optB88-vdW": [-1.9, 0.7, 2.5], "RPBE": [-2.5, 0.2, 2.1], "range": [0.8, 0.7, 0.6], "range_without_RPBE": [0.4, 0.3, 0.3]}}, "backward": {"rev-vdW-DF2_zero_point_change_to_the_top_eV": -0.02, "rev-vdW-DF2_prefactor_over_the_top_at_300_°C_per_s": "6.9e+12", "log10_rate_constant_per_s": {"rev-vdW-DF2": [2.4, 4.2, 5.5], "r²SCAN+rVV10": [1.6, 3.6, 5.0], "optB88-vdW": [1.6, 3.6, 5.0], "RPBE": [2.0, 3.9, 5.2], "range": [0.8, 0.6, 0.5], "range_without_RPBE": [0.8, 0.6, 0.5]}}}, "in_rev-vdW-DF2": {"apart": {"CH3CCH2*": "C to 1 Al; C to 2 Al", "CH2CCH2*": "C to 1 Al (×3)", "H*": "H to 1 Al"}, "along_the_path": {"before": {"eV_against_the_top_on_the_structures_mesh": -1.51, "parting_C5–H8_Å": 1.1, "bonded": "C to 1 Al; C to 2 Al"}, "top": {"eV_against_the_top_on_the_structures_mesh": 0.0, "parting_C5–H8_Å": 1.7, "bonded": "C to 1 Al (×2); C to 2 Al; H to 1 Al"}, "after": {"eV_against_the_top_on_the_structures_mesh": -1.04, "parting_C5–H8_Å": 4.19, "bonded": "C to 1 Al (×3); H to 1 Al"}}, "at_the_top": {"bonds_to_the_slab_Å": {"C1–Al(s)": [2.02], "C4–Al(s)": [1.98, 2.25], "C5–Al(s)": [2.31], "H8–Al(s)": [1.71]}, "own_bonds_Å": {"C1–H2": 1.1, "C1–H3": 1.11, "C1–C4": 1.51, "C4–C5": 1.42, "C5–H6": 1.1, "C5–H7": 1.1}, "bader_charge_e": -2.19, "bader_charges_e": {"C1": -0.61, "H2": -0.0, "H3": -0.01, "C4": -1.0, "C5": -0.14, "H6": 0.05, "H7": 0.02, "H8": -0.48}, "work_function_eV": {"clean": 4.06, "with_it": 3.96}, "largest_move_of_a_slab_atom_Å": 0.33, "wavenumbers_cm-1": "857i 139 191 219 314 356 397 483 558 600 860 917 982 1037 1054 1126 1266 1377 1412 1470 2891 2945 2954 3040", "structure_Å": "C1 0.00 0.00 1.99; H2 -0.91 0.47 2.41; H3 0.39 -0.71 2.74; C4 1.03 1.03 1.59; C5 2.25 1.03 2.30; H6 2.30 0.55 3.29; H7 2.99 1.83 2.16; H8 3.33 -0.16 1.74; Al(s) -0.57 -0.92 0.29; Al(s) 2.53 0.04 0.24; Al(s) 0.44 2.19 0.09"}}, "run_times": ["a search for a fragment's poses with the learned potential PET-MAD (96 atoms): 402 s on 16 vCPUs (AMD EPYC).", "a search for a step's saddles with the learned potential PET-MAD (96 atoms): 638 s on 16 vCPUs (Intel Xeon).", "rev-vdW-DF2 search for a saddle and its ends in our DFT code, with the learned potential PET-MAD choosing the steps (96 atoms): 5,979 s on 16 vCPUs (Intel Xeon).", "rev-vdW-DF2 relaxation of a slab in our DFT code (88 atoms): 45 s on 16 vCPUs (AMD EPYC).", "rev-vdW-DF2 single point on a slab in our DFT code, with a search for lower electronic states, 3 runs (88 to 96 atoms): 29 to 714 s each on 16 vCPUs (AMD EPYC, Intel Xeon).", "r²SCAN+rVV10 single point on a slab in our DFT code, with a search for lower electronic states, 2 runs (88 to 96 atoms): 112 to 139 s each on 16 vCPUs (AMD EPYC).", "optB88-vdW single point on a slab in our DFT code, with a search for lower electronic states, 2 runs (88 to 96 atoms): 32 to 161 s each on 16 vCPUs (AMD EPYC, Intel Xeon).", "RPBE single point on a slab in our DFT code, with a search for lower electronic states, 2 runs (88 to 96 atoms): 34 to 95 s each on 16 vCPUs (AMD EPYC, Intel Xeon).", "searches for saddles and their ends with a learned potential, and not DFT (96 atoms): 21 s on one shared H100.", "rev-vdW-DF2 force constants of an adsorbate by finite differences in our DFT code, 2 runs (96 atoms): 1,542 to 1,967 s each on 16 vCPUs (Intel Xeon)."]}